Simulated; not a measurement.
{"formula": "Ca5Ta4O15", "space_group": "P-3m1", "property": "dielectric response", "method": {"name": "r²SCAN perturbation theory, at 0 K", "program": "dft"}, "notes": ["The indices and the reflectance, at normal incidence, hold well below the gap and above the vibrations, and the polarisability is by Clausius and Mossotti's relation. A single permittivity is a mean over directions, and the single index and the reflectance follow from the mean electronic permittivity. The principal indices are listed lowest first, and the birefringence is their spread.", "Tensors have x along a and y in the plane of a and b, and a Born tensor is that of the atom at its site's listed position, with a row for each direction of the field. An element's sites are numbered in the structure's order.", "The listed frequencies are harmonic, at Γ and transverse, with each degenerate set given once, and a negative one is imaginary. Stability away from Γ wasn't calculated.", "The values leave out spin–orbit coupling.", "The remaining notes are on the crystal's structure and ground state.", "In a wide-gap oxide of Ti, V, Nb, Ta, Mo or W, the gap in r²SCAN is typically 0 to 15% below the measured edge of absorption, by our tests.", "With spin–orbit coupling a gap in r²SCAN is usually too narrow, so it needn't be nearer the real one than the gap without."], "structure": {"cell": {"a": 5.575, "c": 11.34}, "sites": [["Ca", "1a", 0, 0, 0], ["Ca", "2d", "1/3", "2/3", 0.2385], ["Ca", "2d", "1/3", "2/3", 0.5463], ["Ta", "2c", 0, 0, 0.319], ["Ta", "2d", "1/3", "2/3", 0.8951], ["O", "3e", 0.5, 0, 0], ["O", "6i", 0.1625, 0.8375, 0.8058], ["O", "6i", 0.1723, 0.8277, 0.3941]], "relaxed_in": "r²SCAN", "starting_structure": "a calculated one from the Materials Project"}, "values": {"static_permittivity": null, "electronic_permittivity": 4.3, "ionic_permittivity": null, "refractive_index": 2.07, "principal_refractive_indices": [2.012, 2.103, 2.103], "birefringence": 0.091, "reflectance_below_the_gap": 0.122, "electronic_polarisability_Å3_per_formula_unit": 38.2, "static_permittivity_tensor": null, "electronic_permittivity_tensor": [[4.42, 0, 0], [0, 4.42, 0], [0, 0, 4.05]], "born_charges_e": [{"site": "Ca1", "mean": 2.44, "tensor": [[2.61, 0, 0], [0, 2.61, 0], [0, 0, 2.08]]}, {"site": "Ca2", "mean": 2.5, "tensor": [[2.67, 0, 0], [0, 2.67, 0], [0, 0, 2.18]]}, {"site": "Ca3", "mean": 2.89, "tensor": [[2.7, 0, 0], [0, 2.7, 0], [0, 0, 3.28]]}, {"site": "Ta1", "mean": 6.17, "tensor": [[6.45, 0, 0], [0, 6.45, 0], [0, 0, 5.61]]}, {"site": "Ta2", "mean": 7.25, "tensor": [[7.74, 0, 0], [0, 7.74, 0], [0, 0, 6.25]]}, {"site": "O1", "mean": -2.93, "tensor": [[-1.83, 0, 0], [0, -4.34, -1.99], [0, -1.65, -2.63]]}, {"site": "O2", "mean": -2.78, "tensor": [[-3.5, 1.05, -1.45], [1.05, -2.29, 0.84], [-1.26, 0.73, -2.54]]}, {"site": "O3", "mean": -2.43, "tensor": [[-3.0, 0.84, -0.59], [0.84, -2.03, 0.34], [-0.78, 0.45, -2.26]]}], "infrared_active_frequencies_cm-1": [-159, -83, 21, 77, 77, 145, 145, 194, 201, 227, 232, 274, 297, 377, 430, 431, 449, 621, 652, 677, 695, 888, 943], "permittivity_that_each_adds": null, "other_optical_frequencies_cm-1": [-187, -184, -71, -56, 63, 109, 119, 131, 167, 180, 195, 221, 249, 257, 263, 304, 394, 430, 480, 638, 689, 846, 910], "highest_polar_longitudinal_frequency_cm-1": 943}, "ground_state": {"method": "r²SCAN", "program": "dft", "energy_above_hull_meV_per_atom": 90, "magnetic_order": "none"}, "notes_on_the_results": {"notes": ["The static permittivity is too unsure to count as a result. A vibration at Γ is imaginary, at 187i cm⁻¹, so in r²SCAN the crystal would distort, unless zero-point motion or heat holds it. The ions' response holds only at a minimum. Moving the atoms along the vibration at 187i cm⁻¹ would lower the space group to P-3. From the electrons and the real vibrations alone, the static permittivity would be 260 in the plane of a and b and 21.0 along c, with a mean of 180. That leaves out a polar vibration that came out imaginary or at zero, so a real crystal's value may be far higher for a field along that vibration's dipole.", "The lowest optical vibration's kinetic energy is 100% O, and the highest one's 100% O.", "By site, the lowest vibration's kinetic energy is 85% O3 and 15% O2.", "The structure's symmetry forbids piezoelectricity.", "The remaining notes are on the crystal's structure and ground state.", "Another structure of this formula, one built by analogy with a form of Sr₅Ta₄O₁₅, in space group P-3c1, lies 88 meV per atom below the crystal."], "on_the_method": {"known_error": "In our tests against measurements, in r²SCAN, electronic permittivities under 5, in transition metals' compounds, were typically 10% off (4 crystals)."}}, "run_times": {"this_property": ["r²SCAN DFPT Γ-point phonons, permittivity and Born charges with their ground state (24 atoms, 36 k-points, further k-points of its own for the field's response): 55 s on 16 vCPUs (Intel Xeon)."]}}